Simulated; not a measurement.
{"formula": "BaO", "space_group": "P6_3/mmc", "property": "Seebeck coefficient against doping and temperature", "of": {"carriers": "holes"}, "method": {"name": "Boltzmann equation at a constant relaxation time, on HSE06's bands with spin–orbit coupling, as our own script fitted them to its levels and r²SCAN's", "program": "The DFT code and BoltzTraP2 26.3.1"}, "notes": ["BoltzTraP2 interpolated the bands from 169 k-points that symmetry leaves distinct, and misses further points near the edges by about 1 meV.", "Each mass is that of one parabolic band with as many holes and the same conductivity or Seebeck coefficient.", "The values without an axis are for grains of all orientations side by side.", "While one sign of carrier conducts, the coefficient depends on how the relaxation time changes with energy, and not on its length. The second set of values has scattering in proportion to the density of states, which in doped crystals missed measurements by more, nearly always falling short, and sometimes had the wrong sign.", "Doping only moves the Fermi level in the static crystal's bands, which is crude at 10²¹ per cm³. Phonon drag and polarons are left out, and whether the crystal can be so doped or so heated isn't calculated.", "The remaining notes are on the crystal's structure and ground state.", "A real form can lie above another if it is made at high pressure or temperature. DFT can also misrank two forms, as r²SCAN puts rutile above anatase, and hcp Co above bcc.", "The gap in r²SCAN is typically 20 to 30% too narrow, by our tests."], "caution": "Some of these results are doubtful; see the notes after them.", "values": {"net_doping_per_cm3": [1e+18, 1e+19, 1e+20, 1e+21], "seebeck_coefficient_microvolt_per_K": {"300 K": [678, 480, 289, 137], "600 K": [799, 601, 404, 220], "900 K": [852, 654, 456, 262]}, "seebeck_coefficient_with_scattering_by_density_of_states_microvolt_per_K": {"300 K": [577, 381, 196, 61], "600 K": [706, 508, 314, 144], "900 K": [781, 583, 386, 202]}, "seebeck_coefficient_by_axis_microvolt_per_K": {"a": {"300 K": [683, 485, 293, 139], "600 K": [800, 602, 405, 218], "900 K": [849, 651, 453, 259]}, "c": {"300 K": [673, 475, 285, 135], "600 K": [799, 601, 404, 221], "900 K": [855, 657, 459, 266]}}, "conductivity_over_relaxation_time_1e18_per_ohm_m_s": {"300 K": [0.024, 0.24, 2.4, 21], "600 K": [0.02, 0.2, 2.0, 19], "900 K": [0.018, 0.18, 1.8, 17]}, "conductivity_over_relaxation_time_by_axis_1e18_per_ohm_m_s": {"a": {"300 K": [0.017, 0.17, 1.7, 16], "600 K": [0.015, 0.15, 1.5, 14], "900 K": [0.013, 0.13, 1.3, 12]}, "c": {"300 K": [0.038, 0.38, 3.7, 32], "600 K": [0.031, 0.31, 3.1, 29], "900 K": [0.027, 0.27, 2.7, 26]}}, "fermi_level_below_the_valence_band_top_eV": {"300 K": [-0.13, -0.07, -0.01, 0.08], "600 K": [-0.33, -0.21, -0.09, 0.04], "900 K": [-0.56, -0.39, -0.21, -0.02]}, "conductivity_mass_in_electron_masses": {"300 K": [1.2, 1.2, 1.2, 1.3], "600 K": [1.4, 1.4, 1.4, 1.5], "900 K": [1.6, 1.6, 1.6, 1.7]}, "seebeck_mass_in_electron_masses": {"300 K": [4.2, 4.2, 4.3, 5.4], "600 K": [5.3, 5.3, 5.4, 5.7], "900 K": [5.4, 5.4, 5.4, 5.4]}, "highest_power_factor_over_relaxation_time_1e10_W_per_m_K2_s": {"300 K": 40, "600 K": 91, "900 K": 120}, "doping_at_that_power_factor_per_cm3": {"300 K": 1e+21, "600 K": 1e+21, "900 K": 1e+21}, "seebeck_coefficient_at_that_power_factor_microvolt_per_K": {"300 K": 137, "600 K": 220, "900 K": 262}, "gap_of_these_bands_eV": 3.8}, "structure": {"cell": {"a": 3.787, "c": 6.616}, "sites": [["Ba", "2c", "1/3", "2/3", 0.25], ["O", "2a", 0, 0, 0]], "relaxed_in": "r²SCAN", "starting_structure": "a calculated one from the Materials Project"}, "ground_state": {"method": "r²SCAN", "program": "dft", "energy_above_hull_meV_per_atom": 15, "magnetic_order": "none"}, "notes_on_the_results": {"notes": ["The bands are r²SCAN's, corrected by a fit to HSE06's own levels at 58 k-points. Near the edges the fit misses a point that is left out of it by about 2 meV, on average.", "The bands have a gap of 3.80 eV, against a gap of 2.90 eV in r²SCAN with spin–orbit coupling.", "Within 0.3 eV of their top, the valence bands have maxima at Γ (one valley), at M (3 valleys, 0.01 eV lower), at H (2 valleys, 0.03 eV lower), at H (2 valleys, 0.09 eV lower) and further off at other points. Valleys with a barrier of under 15 meV between them count as one.", "The highest power factor is sought among the dopings of 10¹⁷ to 10²¹ per cm³ that give the coefficient the carriers' own sign, and leave the Fermi level within 0.5 eV of the gap. At 300, 600 and 900 K it is still rising at one of those limits.", "The remaining notes are on the crystal's structure and ground state.", "The crystal lies 15 meV per atom above another structure of this formula, a measured one (COD 9008599) in space group Fm-3m."], "on_the_method": {"known_error": "In our only tests with gaps over 1 eV in r²SCAN, on three oxides and TiCoSb, whose gaps reach 2.2 eV, it fell short of all 14 measured coefficients, typically by a third."}}, "run_times": {"this_property": ["r²SCAN+SOC single point with band energies, 4 runs (4 atoms, 144 k-points): from 6 s (bands at 5 k-points) to 14 s (bands at 56 k-points) on 4 vCPUs (AMD EPYC), summing to 37 s.", "r²SCAN+SOC single point with band energies (4 atoms, 144 k-points, bands at 137 k-points): 10 s on 16 vCPUs (AMD EPYC).", "Gaussian-process model of a hybrid's correction to the bands, 3 runs: 1 s each on 4 vCPUs (AMD EPYC), summing to 3 s.", "HSE06+SOC single point with band energies, 2 runs (4 atoms, 75 k-points, light settings): 21 s (bands at 20 k-points) and 32 s (bands at 28 k-points) on 16 vCPUs (AMD EPYC).", "BoltzTraP2, band interpolation and Boltzmann transport (4 atoms, 7 bands, 169 irreducible k-points): 7 s on 4 vCPUs (AMD EPYC).", "BoltzTraP2, band interpolation and search for valleys (4 atoms, 7 bands, 169 irreducible k-points): 4 s on 4 vCPUs (AMD EPYC).", "Together these used 20 vCPU-minutes."]}}